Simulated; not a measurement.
{"formula": "Cs3AcTa2O8", "space_group": "P-3m1", "property": "relaxed structure and formation energy", "method": {"name": "r²SCAN", "program": "dft", "known_error": "On oxides and halides in our tests, it missed measured formation enthalpies by 0.07 eV per atom and volumes by 1% on average."}, "notes": ["A learned potential took the relaxation's first steps, and DFT finished it. No distortion of lower symmetry was looked for, except any that an order of spins or orbitals brings, so the crystal may be unstable against one.", "The values with spin–orbit coupling rest on a further run, with no atom moved. All the others leave it out.", "The hull is built from a list of measured and predicted phases of these elements, in the same method. Most of those were relaxed by a learned potential and then loosely by DFT, which in a few left the potential's cell as it was.", "In our tests the cohesive energies of 22 transition metals missed by 0.4 eV per atom on average, and a compound carries its elements' errors in proportion.", "A label such as Cs1 counts that element's sites, in the structure's order.", "The formation energy is relative to bcc Cs, fcc Ac, bcc Ta and O₂ molecules.", "Our list of phases has no other structure of this formula, so none was compared.", "Actinium has no stable isotope, so this crystal is radioactive.", "In a wide-gap oxide of Ti, V, Nb, Ta, Mo or W, the gap in r²SCAN is typically 0 to 15% below the measured edge of absorption, by our tests."], "values": {"formation_energy_eV_per_atom": -2.878, "energy_above_hull_meV_per_atom": 25, "cohesive_energy_eV_per_atom": 6.04, "band_gap_eV": 4.95, "gap_is_direct": false, "least_direct_gap_eV": 4.99, "density_g_per_cm3": 5.91, "volume_Å3_per_atom": 22.38, "magnetic_order": "none", "formation_energy_with_spin_orbit_eV_per_atom": -2.876, "band_gap_with_spin_orbit_eV": 4.95, "least_direct_gap_with_spin_orbit_eV": 4.97, "dimensions_of_bonding": 3, "is_polar": false, "nearest_neighbours_Å": {"Ta–O": 1.8, "Ac–O": 2.5, "Cs–O": 2.8}, "neighbours": {"Cs1": "12 O (6 at 3.40 and 6 at 3.79 Å)", "Cs2": "10 O (1 at 2.80, 6 at 3.28 and 3 at 3.67 Å) [3 more O at 4.37 Å]", "Ac": "6 O at 2.50 Å [AcO₆ octahedron]", "Ta": "4 O (1 at 1.80 and 3 at 1.87 Å) [TaO₄ tetrahedron]", "O1": "1 Ta at 1.80 Å and 4 Cs (1 at 2.80 and 3 at 3.79 Å)", "O2": "1 Ta at 1.87 Å, 1 Ac at 2.50 Å and 4 Cs (2 at 3.28, 1 at 3.40 and 1 at 3.67 Å)"}, "shortest_distances_of_other_pairs_Å": {"Cs–Ta": 3.8}, "lowest_mixture_of_other_formulas": [{"formula": "Cs3TaO4", "space_group": "Pnma", "share_of_atoms": 0.571, "formation_energy_eV_per_atom": -2.432, "structure_is_from": "Alexandria"}, {"formula": "AcTaO4", "space_group": "Cmc2_1", "share_of_atoms": 0.429, "formation_energy_eV_per_atom": -3.532, "structure_is_by_analogy": true}], "energy_above_that_mixture_meV_per_atom": 25}, "structure": {"cell": {"a": 6.542, "c": 8.451}, "sites": [["Cs", "1a", 0, 0, 0], ["Cs", "2d", "1/3", "2/3", 0.2954], ["Ac", "1b", 0, 0, 0.5], ["Ta", "2d", "1/3", "2/3", 0.7508], ["O", "2d", "1/3", "2/3", 0.9642], ["O", "6i", 0.1777, 0.8223, 0.676]], "relaxed_in": "r²SCAN", "before_relaxation": {"source": "a calculated one from the Alexandria database", "space_group": "P-3m1", "cell": {"a": 6.607, "c": 8.605}, "sites": [["Cs", "1a", 0, 0, 0], ["Cs", "2d", "1/3", "2/3", 0.2846], ["Ac", "1b", 0, 0, 0.5], ["Ta", "2d", "1/3", "2/3", 0.7447], ["O", "2d", "1/3", "2/3", 0.9566], ["O", "6i", 0.1772, 0.8228, 0.6724]]}}, "notes_on_the_results": {"notes": ["Through its 6 O, Ac shares corners with 6 Ta. Through its 4 O, Ta shares corners with 3 Ac. That count leaves out Cs.", "No moments survive from a start with parallel spins.", "The band gap is indirect, from M to Γ. The least direct gap lies at Γ."]}, "run_times": {"relaxation_and_ground_state": ["The learned potential PET-MAD, first guess at the structure, which DFT may not use (14 atoms): 15 s on 4 vCPUs (AMD EPYC).", "r²SCAN single point, 3 runs (14 atoms): from 11 s (18 k-points) to 33 s (36 k-points, spin-polarised) on 4 vCPUs (Intel Xeon), summing to 67 s.", "r²SCAN relaxation (14 atoms, 36 k-points, 6 steps): 54 s on 4 vCPUs (Intel Xeon).", "r²SCAN single point with band energies, 2 runs (14 atoms, 36 k-points): 15 s (bands at 9 k-points) and 30 s (bands at 46 k-points) on 4 vCPUs (Intel Xeon).", "r²SCAN+SOC single point with band energies (14 atoms, 18 k-points, bands at 10 k-points): 26 s on 16 vCPUs (Intel Xeon).", "Together these used 19 vCPU-minutes."]}}